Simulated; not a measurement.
{"reaction": "[Li(NMe2)]2 → 2 Li(NMe2)", "what": "Splitting the dimer of (dimethylamido)lithium, in the gas", "ligands": {"NMe2": "dimethylamido"}, "about": "Each species is calculated as one uncharged molecule in vacuum, in its lowest form found, whatever its form in a real solid, liquid or vapour. Molecules are chosen to fill series, and some have never been made.", "series": ["Splitting the dimer of M(NMe2), in the gas", "Splitting the dimer of LiZ, in the gas"], "method": {"program": "The DFT code, in Gaussian basis sets, with all electrons and scalar relativity (X2C).", "structures": "Shapes, conformers and spins were searched with the learned potential OrbMol-v2. The lowest few of each spin were then relaxed in PBE0-D3(BJ), which also gave the harmonic vibrations. That used x2c-TZVPPall on C and H, and the energies' basis on other atoms.", "energies": "Single points on those structures, each with a search for lower electronic states, in x2c-TZVPPall (quadruple zeta from K on) with added diffuse functions, and with no counterpoise correction. Open shells are unrestricted, and so is a singlet where that lowers it. Each species has the spin that is lowest in ωB97M-V, which is the main method. ωB97M(2) is a double hybrid.", "CCSD(T)": "On restricted Hartree–Fock orbitals, in x2c-TZVPPall, plus MP2's change on going to x2c-QZVPPall with added diffuse functions. Hf to Hg instead have cc-pwCVTZ-PP and cc-pwCVQZ-PP, with core potentials. The valence is correlated, with any shells just under it, and the rest is frozen. It isn't extrapolated to a complete basis.", "thermal_terms": "An ideal gas at 1 bar, of rigid rotors with PBE0-D3(BJ)'s unscaled harmonic vibrations. The entropy of modes under about 100 cm⁻¹ is damped by Grimme's formula. Only one conformer counts, so entropies and free energies of floppy molecules are rough. All the methods share these terms, and the spin–orbit shift.", "charges_and_bond_orders": "Intrinsic charges and spin populations come from the DFT code's own form of intrinsic atomic orbitals, and bond orders are Wiberg–Mayer indices in similar orbitals.", "spin_orbit_coupling": "Only degenerate radicals' first-order lowering is counted, from their PBE0 orbitals, or for a free atom from the DFT code's built-in PBE atom."}, "check_against_measurements": "This reaction counts as unchecked, as the check had too few cases like it. On 20 measured enthalpies of splitting dimers (halides of Li, Na, K, Al, Ga, In, Sn and Fe, and Al2Me6), ωB97M-V is off by a mean of 5 kJ/mol (3.1%), and passes the marks that were set beforehand.", "check_of_the_search": "Of 139 random reactions that were searched again, with 2.5 times the effort and other random starts, 0 of 263 species and 2 of 32 saddles came out over 4 kJ/mol lower. The largest fall in a barrier was 41 kJ/mol (13%). The reaction enthalpies moved by a mean of 0.1 kJ/mol (0.04%). That leaves out 1 whose repeat hadn't ended.", "products_less_reactants": {"enthalpy_at_298_K_kJ_per_mol": {"ωB97M-V": 229.9, "PBE0-D3(BJ)": 237.3, "r²SCAN-D4": 224.2, "ωB97M(2)": 230.4, "CCSD(T)": 232.9}, "agreement": "The 5 values agree on its sign. They span 13 kJ/mol, or 6% of ωB97M-V's.", "its_parts_kJ_per_mol": {"ωB97M-V electronic energy": 237.5, "spin–orbit shift": 0.0, "PBE0-D3(BJ) zero-point energy": -8.4, "heating to 298 K": 0.9}, "PBE0-D3(BJ)_entropy_at_298_K_J_per_mol_K": 169, "ωB97M-V_Gibbs_energy_at_1_bar_kJ_per_mol": {"298 K": 179, "500 K": 143, "700 K": 108}, "D3(BJ)_dispersion's_part_of_PBE0's_value_kJ_per_mol": 13.0}, "ceilings_on_the_rate": {"method": "A rough ceiling, as no path was searched: the equilibrium constant, times the rate at which the two products would rejoin if every collision of hard spheres 5 Å across did so, and at most kT/h. A barrier to rejoining, a change of spin or the need to line up makes the real rate lower, perhaps by powers of ten. It's the forward rate alone, in the high-pressure limit, so a small molecule at a reactor's pressure can be far slower, and a surface far faster. The rates aren't checked against measurements, and an error of 10 kJ/mol changes one 8-fold at 300 °C. The methods share their entropies, whose error can be tenfold too, and isn't in the spread.", "200 °C": {"log10_of_the_rate_per_s": {"ωB97M-V": -6.8, "PBE0-D3(BJ)": -7.6, "r²SCAN-D4": -6.1, "ωB97M(2)": -6.8, "CCSD(T)": -7.1}, "spread_across_methods_in_powers_of_ten": 1.4, "in_ωB97M-V": {"set_by": "the products' parting", "ΔH_kJ_per_mol": 228, "log10_of_the_prefactor_of_exp(−ΔH/RT)_per_s": 18.3}}, "300 °C": {"log10_of_the_rate_per_s": {"ωB97M-V": -2.3, "PBE0-D3(BJ)": -3.0, "r²SCAN-D4": -1.8, "ωB97M(2)": -2.4, "CCSD(T)": -2.6}, "spread_across_methods_in_powers_of_ten": 1.2, "in_ωB97M-V": {"set_by": "the products' parting", "ΔH_kJ_per_mol": 226, "log10_of_the_prefactor_of_exp(−ΔH/RT)_per_s": 18.3}}, "400 °C": {"log10_of_the_rate_per_s": {"ωB97M-V": 0.8, "PBE0-D3(BJ)": 0.2, "r²SCAN-D4": 1.2, "ωB97M(2)": 0.7, "CCSD(T)": 0.5}, "spread_across_methods_in_powers_of_ten": 1.0, "in_ωB97M-V": {"set_by": "the products' parting", "ΔH_kJ_per_mol": 225, "log10_of_the_prefactor_of_exp(−ΔH/RT)_per_s": 18.2}}}, "species": [{"species": "[Li(NMe2)]2", "name": "(dimethylamido)lithium dimer", "formula": "C4H12Li2N2", "spin": "singlet", "starts_relaxed": {"by the learned potential": 40, "by DFT, until clearly higher": 1}, "in_PBE0-D3(BJ)": {"bonds_to_the_centre": [{"ligand": "NMe2", "count": 2, "binds": "bridging", "distances_Å": {"Li–N": [1.922, 1.922]}, "sum_of_those_bonds'_orders": 0.31, "ligand's_intrinsic_charge_e": -0.84}], "angles_degrees": {"N–Li–N": [108]}, "distance_between_the_centres_Å": 2.267, "bond_order_between_the_centres": 0.0, "centre's_charge_e": {"intrinsic": 0.84, "Bader": 0.89}, "dipole_moment_D": 0.01, "highest_filled_level_eV": -4.97, "orbital_gap_eV": 4.38, "zero_point_energy_kJ_per_mol": 429.7, "entropy_at_298_K_J_per_mol_K": 417, "strongest_harmonic_infrared_bands_[cm⁻¹,km/mol]": [[470, 198], [970, 212], [2900, 666], [2903, 393], [3032, 256]], "atoms_Å": "Li 0.000 0.000 0.000; C 2.852 0.240 -0.460; N 1.798 -0.673 -0.094; C 2.259 -1.506 0.990; H 3.776 -0.271 -0.791; H 2.542 0.895 -1.285; H 3.164 0.901 0.370; H 1.485 -2.218 1.301; H 2.543 -0.931 1.891; H 3.154 -2.103 0.730; Li 0.787 -1.503 -1.503; C -1.489 -0.001 -2.484; N -1.012 -0.832 -1.407; C -2.054 -1.757 -1.035; H -2.388 0.586 -2.215; H -0.725 0.720 -2.799; H -1.773 -0.576 -3.386; H -1.731 -2.412 -0.216; H -2.366 -2.418 -1.865; H -2.980 -1.256 -0.695"}}, {"species": "Li(NMe2)", "name": "(dimethylamido)lithium", "formula": "C2H6LiN", "spin": "singlet", "starts_relaxed": {"by the learned potential": 16, "by DFT, until clearly higher": 1}, "in_PBE0-D3(BJ)": {"bonds_to_the_centre": [{"ligand": "NMe2", "count": 1, "distances_Å": {"Li–N": 1.737}, "bond_order": 0.28, "relaxed_force_constant_N_per_m": 190, "ligand's_intrinsic_charge_e": -0.9}], "centre's_charge_e": {"intrinsic": 0.9, "Bader": 0.9}, "dipole_moment_D": 5.7, "highest_filled_level_eV": -4.13, "orbital_gap_eV": 3.03, "zero_point_energy_kJ_per_mol": 210.6, "entropy_at_298_K_J_per_mol_K": 293, "strongest_harmonic_infrared_bands_[cm⁻¹,km/mol]": [[1016, 117], [1209, 95], [2879, 362], [2889, 285], [3023, 164]], "atoms_Å": "Li 0.000 0.000 0.000; C -1.056 1.580 -2.084; N -1.101 1.132 -0.724; C -2.198 1.767 -0.056; H -1.980 1.348 -2.649; H -0.919 2.676 -2.176; H -0.228 1.115 -2.634; H -2.120 2.873 -0.049; H -2.268 1.452 0.993; H -3.178 1.542 -0.520"}}], "notes_on_the_results": {"remarks": ["The dimer is bridged by 2 NMe2."]}, "run_times": ["search over shapes, conformers and spins, with the learned potential OrbMol-v2, 2 runs (10 to 20 atoms): 20 to 71 s each on 4 vCPUs (AMD EPYC).", "PBE0-D3(BJ) relaxations and vibrations, in the DFT code (20 atoms): 96 s on 8 vCPUs (AMD EPYC).", "single points in four functionals, with PBE0's charges and bond orders, in the DFT code (20 atoms): 87 s on 8 vCPUs (AMD EPYC).", "PBE0-D3(BJ) relaxations and vibrations, in the DFT code (10 atoms): 51 s on 4 vCPUs (AMD EPYC).", "single points in four functionals, with PBE0's charges and bond orders, in the DFT code (10 atoms): 107 s on 4 vCPUs (AMD EPYC).", "CCSD(T) in a triple-zeta basis, and MP2 in a quadruple-zeta one, in the DFT code (20 atoms): 320 s on 16 vCPUs (AMD EPYC).", "CCSD(T) in a triple-zeta basis, and MP2 in a quadruple-zeta one, in the DFT code (10 atoms): 20 s on 8 vCPUs (AMD EPYC)."]}